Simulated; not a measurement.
{"formula": "Ba2Sr(BO3)2", "space_group": "R-3m", "property": "spin–orbit splittings at the band edges", "method": {"name": "r²SCAN with spin–orbit coupling", "program": "dft", "known_error": "In our tests on 11 semiconductors with no atom heavier than tellurium, r²SCAN's split-off energies were typically 5% under the measured ones (in Carrier and Wei, arXiv:cond-mat/0403409), while its gaps are usually too narrow, and its spin splittings have had only one test against measurement (Sakano et al., arXiv:1205.3005)."}, "notes": ["The bands, and so the gap, were made self-consistent with spin–orbit coupling, with no atom moved.", "The crystal has an inversion, which with time reversal keeps every level twofold, so no band's spins are split.", "The remaining notes are on the crystal's structure and ground state.", "The gap in r²SCAN is typically 20 to 30% too narrow, by our tests."], "caution": "The crystal's structure or ground state is in some doubt; see the notes after the results.", "values": {"r²SCAN_gap_without_the_coupling_eV": 4.17, "r²SCAN_gap_with_the_coupling_eV": 4.17, "valence_top_at": "Γ", "conduction_bottom_at": "Γ", "valence_spin_splitting_meV": 0, "valence_spin_splitting_coefficient_α_eV_Å": 0, "conduction_spin_splitting_meV": 0, "conduction_spin_splitting_coefficient_α_eV_Å": 0}, "structure": {"cell": {"a": 5.517, "c": 18.761}, "sites": [["Ba", "6c", 0, 0, 0.2111], ["Sr", "3a", 0, 0, 0], ["B", "6c", 0, 0, 0.4231], ["O", "18h", 0.1449, 0.8551, 0.5771]], "relaxed_in": "r²SCAN", "starting_structure": "a calculated one from the Open Quantum Materials Database"}, "ground_state": {"method": "r²SCAN", "program": "dft", "energy_above_hull_meV_per_atom": 7, "magnetic_order": "none"}, "notes_on_the_results": {"notes": ["Without the coupling, neither edge is a threefold level that lies clear of the other bands, so no split-off energy is given.", "The remaining notes are on the crystal's structure and ground state.", "The crystal lies 7 meV per atom above another structure of this formula, one from OQMD in space group C2/m."]}, "run_times": {"this_property": ["r²SCAN+SOC single point with band energies (11 atoms, 4×4×4 k-mesh, with a search for the band edges over many further k-points): 7 s on 16 vCPUs (AMD EPYC)."]}}